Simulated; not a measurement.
{"material": "amorphous LaAlO₃", "nominal_atomic_percent": {"Al": 20.0, "La": 20.0, "O": 60.0}, "how_its_cells_were_made": "The learned potential PET-MAD-S 1.6 cooled 6 melts of about 100 atoms (starting temperature 3300 to 4000 K) at 72 to 88 K/ps, with its pressure corrected to DFT's, to 45% of their starting temperature, and then to 300 K in a few ps. VASP, in r²SCAN+rVV10 without spin, then relaxed each glass's atoms and volume at 0 K. Springs kept the hot anions from pairing. So fast a quench leaves more disorder than a real glass has, and the composition may really crystallise or unmix.", "cell": "Number 5 of 6. One cell's values scatter about the glass's.", "atoms_in_the_cell": {"Al": 20, "La": 20, "O": 60}, "structure": {"method": "A learned potential's quench, last relaxed in r²SCAN+rVV10 by our DFT code.", "cubic_cell_side_angstrom": 11.174, "positions_angstrom": {"Al": [[7.85, 8.17, 4.28], [8.31, 7.06, 7.31], [4.41, 1.48, 6.24], [0.4, 4.25, 1.79], [8.99, 10.63, 2.76], [9.79, 5.01, 7.64], [6.94, 7.05, 10.06], [1.32, 5.23, 6.47], [6.19, 10.25, 5.43], [1.8, 7.89, 7.31], [4.49, 4.79, 5.29], [8.69, 0.67, 5.81], [5.89, 2.04, 10.28], [7.81, 0.56, 11.15], [3.91, 8.14, 10.31], [4.65, 7.55, 6.09], [6.53, 5.18, 3.03], [0.32, 1.02, 3.36], [0.78, 0.93, 6.13], [3.43, 5.79, 8.46]], "La": [[0.26, 1.52, 0.34], [6.59, 1.77, 2.98], [9.48, 6.81, 1.89], [6.12, 10.14, 8.59], [9.74, 3.69, 4.53], [0.49, 5.81, 10.13], [2.79, 2.72, 3.81], [9.78, 8.8, 9.8], [3.03, 10.13, 4.57], [1.98, 10.37, 9.0], [10.86, 9.01, 5.34], [2.78, 2.68, 8.84], [2.14, 6.48, 3.6], [4.03, 4.73, 0.89], [1.17, 9.37, 1.38], [9.54, 1.57, 8.52], [6.52, 3.97, 7.53], [8.16, 4.07, 10.97], [3.89, 0.52, 0.88], [5.23, 8.15, 2.21]], "O": [[8.33, 10.71, 9.72], [2.69, 1.22, 5.87], [9.85, 6.7, 8.24], [2.68, 4.77, 5.41], [4.63, 1.26, 7.95], [1.01, 8.09, 8.85], [1.77, 9.5, 6.63], [4.39, 2.82, 10.6], [4.47, 2.29, 2.36], [0.86, 1.34, 7.9], [4.34, 4.38, 8.18], [6.63, 9.37, 4.02], [7.39, 7.95, 8.53], [4.08, 10.05, 2.52], [5.48, 5.99, 6.1], [3.39, 7.11, 7.29], [7.34, 6.75, 3.39], [3.3, 6.45, 10.07], [11.09, 7.68, 0.47], [7.39, 10.91, 6.51], [10.2, 4.9, 0.74], [7.58, 3.83, 3.46], [10.6, 11.11, 2.23], [6.88, 2.19, 0.64], [1.79, 5.08, 8.17], [5.59, 7.92, 10.83], [5.3, 9.13, 6.42], [0.99, 6.93, 6.06], [3.91, 7.83, 4.52], [2.31, 1.02, 10.45], [7.78, 10.96, 1.57], [1.9, 0.9, 2.43], [6.34, 5.23, 1.29], [0.78, 10.97, 4.64], [2.98, 9.36, 0.03], [6.88, 5.39, 9.49], [10.93, 4.49, 6.42], [5.15, 0.43, 5.0], [9.25, 1.71, 10.88], [4.84, 5.01, 3.57], [8.29, 5.34, 6.76], [10.95, 5.38, 3.19], [8.65, 0.63, 4.06], [9.2, 8.93, 3.35], [1.29, 3.87, 0.02], [8.58, 8.0, 5.85], [8.37, 7.29, 11.08], [1.1, 8.54, 3.54], [0.35, 2.15, 4.85], [7.17, 2.49, 9.18], [10.98, 2.66, 2.43], [2.12, 4.4, 2.4], [8.59, 2.34, 6.39], [9.86, 3.97, 9.03], [0.11, 10.44, 10.53], [3.39, 6.94, 1.7], [4.04, 9.19, 8.9], [10.2, 0.05, 6.51], [5.92, 0.3, 10.57], [4.89, 3.09, 5.61]]}}, "density": {"method": "The volume that VASP's r²SCAN+rVV10 gave after the learned potential's quench.", "known_error": "It was 4% from the measured density (root mean square) in 45 oxide glasses and dense films.", "g_per_cm3": 5.09}, "thermal_conductivity": {"method": "Calculated by the harmonic theory of Allen and Feldman, in r²SCAN+rVV10 without spin, by our plane-wave PAW DFT code. That relaxed the cell's atoms again at its volume, to 0.003 eV/Å, and found its force constants by perturbation theory, at 500 eV and Γ. They were interpolated to 4×4×4 wavevectors, with the long-ranged forces of the Born charges. A mode's diffusivity sums its couplings to the others by the heat flux, and we gave that sum's delta function a Gaussian's standard deviation of 1.1 meV, which is four spacings of the lower half of the modes. The modes have Bose–Einstein statistics, and the structure is frozen at every temperature. Anharmonicity, the long free paths of sound waves, any electrons' heat and a film's interfaces are left out.", "known_error": "It usually reads low, and it failed its check on films. For about 55 bulk oxide glasses at room temperature, it gave a median 0.8 of the measured value, and 0.65 to 1.1 for eight in ten. About a quarter of those were measured as diffusivities, which we multiplied by our own heat capacities. For 19 oxide and nitride films the median was 0.8 too, but that range was 0.5 to 1.6, and it predicted the changes between one laboratory's films no better than assuming none. In–Zn and In–Ga–Zn oxides read 0.45 to 0.75, and no oxide of Hf or Zr could be checked. Other temperatures are nearly unchecked, and the cold values can be much lower still, as Si₃N₄'s was at 100 K.", "at_300_k_w_per_m_k": 0.791, "along_x_y_and_z_at_300_k_w_per_m_k": [0.777, 0.848, 0.747], "by_temperature_w_per_m_k": {"100 K": 0.388, "150 K": 0.547, "200 K": 0.659, "250 K": 0.736, "300 K": 0.791, "400 K": 0.858, "500 K": 0.896, "600 K": 0.918}}, "dielectric_response": {"method": "Perturbation theory in r²SCAN+rVV10 by our DFT code, on a shifted 2×2×2 mesh, with the ions' part from the harmonic modes at Γ. One soft mode can dominate that part in a cell.", "known_error": "These weren't themselves checked against measurements. In 356 oxide cells both constants were a median 2% above those of a method in VASP, whose static constant erred by about 25% against measured oxides. That one was 1.6 to 1.8 times too high for five of nine films with much La or Zr, and only 0.4 to 0.6 of the four highest measured constants, those of Nb₂O₅, SrTa₂O₆, LaLuO₃ and a bismuth borate.", "electronic_dielectric_constant": 3.63, "static_dielectric_constant": 18.4, "mean_born_charges_e": {"Al": 2.69, "La": 4.0, "O": -2.23}}, "run_times": ["r²SCAN+rVV10 relaxation, perturbation theory with a field and Allen–Feldman sums in our DFT code (100 atoms): 605 s on 16 vCPUs (AMD EPYC)."]}